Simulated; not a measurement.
{"formula": "Ta2Co5ZnB2", "space_group": "P4/mbm", "property": "electric field gradients and quadrupole couplings", "method": {"name": "r²SCAN", "program": "dft", "known_error": "In our tests on 74 crystals, none a known magnet or with a U, 83 quadrupole couplings lay typically 10% from the measured ones, but small ones can be far off, and in four salts with nearly degenerate d orbitals Fe's Mössbauer splittings were mostly 1.6 to 3 times too large."}, "notes": ["The gradients are for atoms at rest. Vzz is the tensor's principal value of largest size. A coupling is the size of eQVzz/h, for the isotope's tabulated quadrupole moment Q (Stone, IAEA, INDC(NDS)-0833, 2021). A site's number counts its element's sites in the structure's order.", "Spin–orbit coupling is left out, which can move the gradients at and beside Ta. In our tests it moved some heavy elements' by next to nothing, and Bi's in Bi₂Se₃ by over half.", "At Ta, Co1, Co2 and Zn, a coarser mesh of k-points may change the gradient by up to a quarter, or by 0.04 × 10²¹ V/m² where it is small.", "The gradients are those of the magnetic state, whose order, uneven filling of the orbitals or slight distortion can give a site a gradient or an asymmetry that the structure's symmetry forbids. Where it makes a site's atoms differ, the largest is given. An NQR line leaves out the hyperfine field of that order, which would split it.", "The remaining notes are on the crystal's structure and ground state.", "r²SCAN puts the magnetic metals Cr, Fe and Co too low in energy beside many of their compounds, so one that has been made can seem unstable, most of all where that element is among its competing phases.", "r²SCAN can give a metal moments that are too large, or that the real one lacks, and can choose the wrong order."], "caution": "Some of these results are doubtful; see the notes after them.", "values": {"sites": {"Ta": {"Vzz_1e21_V_per_m2": 16.4, "asymmetry": 0.15, "isotope": "181Ta", "quadrupole_coupling_size_MHz": 1261, "highest_NQR_line_MHz": 270}, "Co1": {"Vzz_1e21_V_per_m2": 2.09, "asymmetry": 0.93, "isotope": "59Co", "quadrupole_coupling_size_MHz": 21.2, "highest_NQR_line_MHz": 4.13}, "Co2": {"Vzz_1e21_V_per_m2": 2.23, "asymmetry": 0.87, "isotope": "59Co", "quadrupole_coupling_size_MHz": 22.6, "highest_NQR_line_MHz": 4.45}, "Zn": {"Vzz_1e21_V_per_m2": 1.94, "asymmetry": 0.0, "isotope": "67Zn", "quadrupole_coupling_size_MHz": 5.72, "highest_NQR_line_MHz": 1.72}, "B": {"Vzz_1e21_V_per_m2": -0.1, "asymmetry": 0.32, "Vzz_axis": "along c", "isotope": "11B", "quadrupole_coupling_size_MHz": 0.101, "highest_NQR_line_MHz": 0.051}}}, "structure": {"cell": {"a": 8.617, "c": 2.926}, "sites": [["Ta", "4g", 0.1765, 0.6765, 0], ["Co", "2c", 0, 0.5, 0.5], ["Co", "8j", 0.0687, 0.2207, 0.5], ["Zn", "2a", 0, 0, 0], ["B", "4g", 0.379, 0.879, 0]], "relaxed_in": "r²SCAN", "starting_structure": "a calculated one from the Alexandria database"}, "ground_state": {"method": "r²SCAN", "program": "dft", "energy_above_hull_meV_per_atom": 43, "magnetic_order": "antiferromagnetic"}, "notes_on_the_results": {"notes": ["By Löwdin's projections, B's p orbital along the axis of Vzz holds 0.95 electrons, and the two across it 1.00 each on average. These counts move charge from anions to cations, so they compare only between sites with like neighbours, and to about 0.03 electron. In our tests an imbalance of under 0.2 electron followed the gradient poorly.", "Where the asymmetry is near 1, Vzz's sign and axis say little."]}, "run_times": {"this_property": ["r²SCAN single point with electric field gradients, 2 runs (40 atoms, spin-polarised): 3.5 min (175 k-points) and 3.7 min (250 k-points) on 16 vCPUs (Intel Xeon).", "r²SCAN single point (40 atoms, 192 k-points, spin-polarised): 5.6 min on 16 vCPUs (Intel Xeon).", "Together these used 3.4 vCPU-hours."]}}